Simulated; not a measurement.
{"formula": "La2ZnAl", "space_group": "Pmm2", "property": "electric field gradients and quadrupole couplings", "method": {"name": "r²SCAN", "program": "dft", "known_error": "In our tests on 74 crystals, 83 quadrupole couplings of various elements lay typically 10% from the measured ones, and within 25% four times in five, though small ones can be far off."}, "notes": ["The gradients are for atoms at rest. Vzz is the tensor's principal value of largest size. A coupling is the size of eQVzz/h, for the isotope's tabulated quadrupole moment Q (Stone, IAEA, INDC(NDS)-0833, 2021). A site's number counts its element's sites in the structure's order."], "caution": "Some of these results are doubtful; see the notes after them.", "values": {"sites": {"La1": {"Vzz_1e21_V_per_m2": -13.2, "asymmetry": 0.26, "isotope": "139La", "quadrupole_coupling_size_MHz": 65.7, "highest_NQR_line_MHz": 14.0}, "La2": {"Vzz_1e21_V_per_m2": -10.8, "asymmetry": 0.79, "isotope": "139La", "quadrupole_coupling_size_MHz": 53.9, "highest_NQR_line_MHz": 10.8}, "Zn": {"Vzz_1e21_V_per_m2": 1.54, "asymmetry": 0.09, "isotope": "67Zn", "quadrupole_coupling_size_MHz": 4.56, "highest_NQR_line_MHz": 1.36}, "Al": {"Vzz_1e21_V_per_m2": 1.16, "asymmetry": 0.32, "Vzz_axis": "along a", "isotope": "27Al", "quadrupole_coupling_size_MHz": 4.12, "highest_NQR_line_MHz": 1.21}}}, "structure": {"cell": {"a": 3.815, "b": 5.008, "c": 5.471}, "sites": [["La", "1a", 0, 0, 0], ["La", "1b", 0, 0.5, 0.3863], ["Zn", "1c", 0.5, 0, 0.535], ["Al", "1d", 0.5, 0.5, 0.8613]], "relaxed_in": "r²SCAN", "starting_structure": "a calculated one from the Alexandria database"}, "ground_state": {"method": "r²SCAN", "program": "dft", "energy_above_hull_meV_per_atom": 37, "magnetic_order": "none"}, "notes_on_the_results": {"notes": ["By Löwdin's projections, Al's p orbital along the axis of Vzz holds 0.69 electrons, and the two across it 0.86 each on average. These counts move charge from anions to cations, so they compare only between sites with like neighbours, and to about 0.03 electron. In our tests an imbalance of under 0.2 electron followed the gradient poorly.", "At La1, La2 and Zn, a coarser mesh of k-points may change the gradient by up to a quarter, or by 0.04 × 10²¹ V/m² where it is small.", "The remaining notes are on the crystal's structure and ground state.", "The crystal's relaxation moved far from the starting structure."]}, "run_times": {"this_property": ["r²SCAN single point with electric field gradients, 2 runs (4 atoms): 20 s (3,696 k-points) and 27 s (9,408 k-points) on 16 vCPUs.", "r²SCAN single point (4 atoms, 1,944 k-points): 2.5 min on 4 vCPUs (Intel Xeon).", "Together these used 23 vCPU-minutes."]}}